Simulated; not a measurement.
{"material": "amorphous Zr₇₆La₁₆Hf₈ oxide", "family": "amorphous high-κ oxides", "design": {"base": "Zr", "second": "Hf", "second_percent": 8, "third": "La", "third_percent": 16, "fourth": null, "fourth_percent": 0, "nitrogen": 0}, "nominal_atomic_percent": {"Hf": 2.74, "La": 5.48, "O": 65.75, "Zr": 26.03}, "method": "One cell of this glass, which learned potentials quenched from the melt and DFT then relaxed. One cell's values scatter about the glass's. Springs kept the hot anions from pairing. So fast a quench leaves more disorder than a real glass has, and the composition may really crystallise or unmix. VASP then calculated the cells in r²SCAN+rVV10 at one k-point, without spin. A learned potential proposes how the ions follow a strain or a field, and directions in which it slides are pinned. That can leave one cell's modulus a fifth too high. The moduli are Voigt's averages, an upper bound. Neighbours are counted within 1.32 times the cation's usual distance to its three nearest anions, and their means are over the cations. The mean bond length averages each kind of bond's median. The formation energy is from the elements' crystals and molecules, with no correction. The electrons' responses are plain r²SCAN's. The spectrum is of independent electrons on a finer mesh, with the empty bands raised by HSE06's shift. Tauc's line is fitted where α is 30,000 to 200,000 per cm, and no gap is given where it ends well below the cells' lowest transitions. The index is at 633 nm, from ε∞ in a finite field, with that spectrum's dispersion.", "check_against_measurements": {"summary": "Against measurements on dense films and bulk glasses of oxides and oxynitrides, this method's mean error, and its root-mean-square error in a change, were: density 1% low and 5% (45 cases); Young's modulus 18% low and 21% (29 cases); index 1% high and 3% (34 cases); dielectric constant κ 3% low and 37% (76 cases); Tauc gap 13% low and 23% (31 cases, and 1 with no value). Over amorphous materials of all sorts, they were 1% high and 2% for 50 bond lengths, and 1% high and 13% for 53 coordination numbers. No formation energy or thermal conductivity was compared.", "properties": {"density": {"bar": "met", "least_change_taken_as_resolved": "12%"}, "Young's modulus": {"bar": "missed, with an error in a change of 21% (23% among films), against a bar of 11% and 64% for predicting no change", "least_change_taken_as_resolved": "26%"}, "refractive index": {"bar": "missed, with an error in a change of 4.1% among films, against a bar of 3.5% and 19% for predicting no change", "least_change_taken_as_resolved": "7%"}, "dielectric constant κ": {"bar": "missed, with an error in a change of 37% (45% among films), against a bar of 15% and 90% for predicting no change", "least_change_taken_as_resolved": "57%"}, "Tauc gap": {"bar": "missed, with an error in a change of 23%, against a bar of 9% and 39% for predicting no change", "least_change_taken_as_resolved": "26%"}, "mean bond length": {"bar": "missed, with an error in a change of 2.7% among films, against a bar of 2% and 22% for predicting no change", "least_change_taken_as_resolved": "4%"}, "mean coordination number": {"bar": "missed, with an error in a change of 13% (15% among films), against a bar of 10% and 69% for predicting no change", "least_change_taken_as_resolved": "17%"}}}, "known_limit": "In the comparison with measurements, five of nine films with much La or Zr had a calculated κ of 1.6 to 1.8 times the measured one, though two of LaLuO₃ had a third too little. So a rise in κ that comes from adding either may not be real.", "atoms_in_the_cell": {"Hf": 2, "La": 6, "O": 67, "Zr": 27}, "density_g_per_cm3": 5.718, "youngs_modulus_gpa": 129.918, "mean_coordination": 6.429, "mean_bond_length_angstrom": 2.195, "formation_energy_ev_per_atom": -3.687, "bulk_modulus_gpa": 115.93, "shear_modulus_gpa": 49.465, "failures": [], "structure_from_the_learned_potential": {"cubic_cell_side_angstrom": 11.121, "positions_angstrom": {"Hf": [[0.164, 8.529, 10.593], [6.656, 1.9, 8.004]], "La": [[1.452, 9.306, 6.586], [5.135, 1.601, 0.994], [7.078, 9.674, 10.416], [5.34, 6.294, 1.261], [9.505, 3.869, 9.866], [7.204, 10.015, 6.305]], "O": [[5.206, 0.041, 8.357], [10.46, 0.989, 2.715], [9.639, 3.592, 7.583], [2.93, 5.745, 8.441], [6.971, 7.937, 1.09], [4.79, 2.943, 8.032], [4.704, 8.489, 2.812], [5.206, 5.83, 10.054], [7.281, 3.738, 8.801], [2.335, 2.438, 7.87], [3.242, 0.442, 5.159], [1.235, 7.283, 3.748], [11.027, 7.333, 1.28], [1.071, 6.736, 10.291], [5.311, 2.836, 3.56], [8.438, 0.371, 4.784], [8.831, 5.31, 0.476], [0.026, 9.936, 1.034], [3.326, 0.689, 2.388], [2.052, 9.409, 10.582], [9.487, 7.902, 3.165], [10.309, 2.664, 5.414], [9.581, 2.888, 1.159], [8.347, 0.94, 7.654], [6.783, 7.452, 8.148], [6.252, 4.013, 0.791], [2.608, 10.92, 7.806], [2.148, 9.548, 2.526], [0.881, 4.028, 0.384], [9.174, 8.106, 10.524], [3.657, 3.309, 10.616], [2.516, 3.377, 2.358], [11.051, 1.649, 9.177], [1.18, 1.958, 4.067], [7.39, 1.667, 2.054], [7.792, 5.879, 2.712], [5.0, 8.58, 9.927], [0.761, 7.009, 6.638], [3.883, 3.046, 5.615], [0.719, 4.014, 9.028], [3.023, 6.417, 1.829], [8.897, 8.069, 6.281], [9.921, 6.077, 8.69], [8.326, 9.667, 8.38], [8.344, 10.076, 1.781], [9.011, 0.278, 10.464], [7.291, 5.536, 5.524], [3.168, 0.624, 10.583], [5.715, 10.993, 3.697], [10.949, 9.277, 8.718], [4.894, 5.482, 6.807], [3.379, 8.428, 7.953], [7.005, 8.582, 4.394], [2.819, 5.529, 5.07], [5.087, 5.854, 3.662], [8.179, 3.303, 3.871], [3.249, 8.715, 5.028], [0.328, 4.834, 2.922], [6.909, 3.046, 6.027], [9.821, 5.605, 5.147], [11.03, 0.486, 6.787], [1.111, 4.401, 6.568], [1.015, 1.519, 0.677], [5.698, 10.497, 0.947], [6.241, 1.805, 10.07], [5.872, 0.891, 6.139], [0.125, 9.958, 4.562]], "Zr": [[3.162, 2.267, 3.82], [0.488, 2.826, 2.25], [1.238, 5.76, 1.285], [9.061, 0.748, 1.302], [1.861, 2.599, 10.192], [8.855, 7.115, 1.285], [3.163, 4.307, 7.063], [0.255, 2.574, 7.299], [7.974, 3.917, 1.93], [9.879, 0.013, 8.616], [8.761, 3.981, 5.814], [0.71, 5.709, 4.978], [0.838, 5.945, 8.417], [8.295, 7.045, 4.605], [5.533, 3.851, 9.856], [6.827, 1.666, 4.31], [8.751, 7.654, 8.231], [3.395, 7.062, 3.829], [4.752, 7.034, 8.477], [0.196, 8.862, 2.892], [3.881, 1.138, 7.015], [6.567, 9.498, 2.551], [3.744, 10.189, 3.712], [1.974, 10.878, 0.917], [10.445, 0.747, 4.745], [3.672, 10.006, 9.311], [5.553, 4.582, 5.128]]}}, "structure_relaxed_by_dft": {"cubic_cell_side_angstrom": 11.112, "positions_angstrom": {"Hf": [[0.153, 8.523, 10.588], [6.651, 1.878, 8.005]], "La": [[1.433, 9.303, 6.575], [5.119, 1.609, 1.009], [7.068, 9.72, 10.414], [5.329, 6.29, 1.255], [9.514, 3.853, 9.869], [7.144, 9.973, 6.31]], "O": [[5.209, 0.041, 8.347], [10.49, 0.984, 2.734], [9.655, 3.623, 7.581], [2.941, 5.708, 8.467], [6.956, 7.93, 1.091], [4.804, 2.942, 8.027], [4.698, 8.472, 2.81], [5.227, 5.83, 10.026], [7.292, 3.702, 8.815], [2.339, 2.442, 7.856], [3.245, 0.435, 5.155], [1.218, 7.284, 3.768], [11.011, 7.347, 1.28], [1.069, 6.731, 10.292], [5.312, 2.835, 3.561], [8.424, 0.35, 4.784], [8.83, 5.301, 0.475], [0.001, 9.946, 1.035], [3.301, 0.676, 2.399], [2.036, 9.391, 10.589], [9.445, 7.943, 3.146], [10.288, 2.666, 5.423], [9.586, 2.876, 1.167], [8.364, 0.969, 7.643], [6.773, 7.49, 8.076], [6.242, 4.017, 0.796], [2.609, 10.912, 7.805], [2.14, 9.518, 2.522], [0.883, 4.014, 0.373], [9.157, 8.109, 10.506], [3.671, 3.277, 10.598], [2.54, 3.324, 2.324], [11.063, 1.652, 9.163], [1.184, 2.008, 4.11], [7.404, 1.668, 2.049], [7.792, 5.878, 2.712], [5.018, 8.596, 9.876], [0.767, 7.006, 6.631], [3.895, 3.021, 5.632], [0.719, 4.011, 9.024], [3.005, 6.405, 1.826], [8.915, 8.081, 6.27], [9.924, 6.091, 8.699], [8.313, 9.687, 8.36], [8.296, 10.091, 1.709], [9.035, 0.31, 10.434], [7.284, 5.539, 5.523], [3.149, 0.615, 10.578], [5.713, 10.978, 3.711], [10.924, 9.242, 8.7], [4.89, 5.501, 6.783], [3.306, 8.392, 7.984], [6.975, 8.561, 4.406], [2.816, 5.488, 5.051], [5.073, 5.845, 3.65], [8.163, 3.307, 3.88], [3.256, 8.695, 5.029], [0.332, 4.836, 2.9], [6.903, 3.043, 6.029], [9.813, 5.601, 5.133], [11.037, 0.476, 6.785], [1.114, 4.419, 6.585], [0.989, 1.51, 0.669], [5.635, 10.468, 0.972], [6.242, 1.773, 10.076], [5.876, 0.894, 6.139], [0.125, 9.957, 4.565]], "Zr": [[3.161, 2.259, 3.837], [0.508, 2.83, 2.257], [1.228, 5.761, 1.237], [9.111, 0.745, 1.285], [1.857, 2.585, 10.178], [8.84, 7.108, 1.277], [3.174, 4.313, 7.046], [0.266, 2.585, 7.292], [7.969, 3.906, 1.935], [9.882, 0.02, 8.585], [8.749, 3.981, 5.828], [0.708, 5.696, 4.967], [0.846, 5.942, 8.399], [8.301, 7.043, 4.606], [5.532, 3.843, 9.852], [6.832, 1.653, 4.311], [8.756, 7.669, 8.229], [3.39, 7.046, 3.817], [4.752, 7.032, 8.451], [0.189, 8.858, 2.901], [3.883, 1.14, 7.01], [6.561, 9.481, 2.554], [3.744, 10.171, 3.706], [1.959, 10.87, 0.925], [10.43, 0.75, 4.758], [3.642, 9.99, 9.312], [5.565, 4.571, 5.108]]}}, "run_times": ["melt and quench on the learned potential PET-MAD-S 1.6 (with VASP's single points, to correct its pressure), 6 runs (97 to 102 atoms): 5,313 to 10,795 s each on 4 vCPUs (AMD EPYC).", "r²SCAN+rVV10 relaxation in VASP, 6 runs (97 to 102 atoms): 318 to 2,179 s each on 16 vCPUs (AMD EPYC, Intel Xeon).", "r²SCAN response to a field in VASP, 4 runs (97 to 102 atoms): 1,966 to 3,064 s each on 16 vCPUs (AMD EPYC, Intel Xeon).", "r²SCAN response to a field in VASP (again, by damped steps, as the Born charges had missed their sum rule) (102 atoms): 4,430 s on 16 vCPUs (AMD EPYC).", "r²SCAN+rVV10 force constants in VASP, 4 runs (97 to 102 atoms): 673 to 971 s each on 16 vCPUs (AMD EPYC).", "r²SCAN+rVV10 elastic constants in VASP, 6 runs (97 to 102 atoms): 954 to 1,754 s each on 16 vCPUs (AMD EPYC, Intel Xeon).", "HSE06 levels in VASP, 4 runs (97 to 102 atoms): 189 to 1,010 s each on 16 vCPUs (AMD EPYC).", "r²SCAN optical spectrum in VASP, 4 runs (97 to 102 atoms): 680 to 1,266 s each on 16 vCPUs (AMD EPYC, Intel Xeon)."]}